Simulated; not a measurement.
{"material": "Sr2Au6Zn3", "space_group": "R-3c (167)", "method": "Plane-wave PAW DFT in our DFT code, on a perfect, fully ordered crystal, which may really be disordered, or stable only at another pressure or temperature. The main method, r²SCAN, relaxed it at 0 K within its space group, and searched its primitive cell for a lower electronic or magnetic state. Its Fermi surface is in r²SCAN, PBEsol, LAK (the meta-GGA of Lebeda, Aschebrock and Kümmel), HSE06 and r²SCAN with spin–orbit coupling, all from that structure and any moments, with no further search. Spin–orbit coupling is left out unless it's named. The interpolated bands were cut into sheets at a row of energies, for a thermal mean at 295 K, and Chambers's formula was summed over the electrons' semiclassical orbits on them, without magnetic breakdown. Except in any section on phonons, the scattering isn't calculated. Every state is assumed to have either the same mean free path λ or the same relaxation time, whose size then cancels from the weak-field Hall coefficient. In r²SCAN, PBEsol, LAK, HSE06 and r²SCAN with spin–orbit coupling the sheets are the program's coarser ones, since the run with the usual ones failed. The Hall tensors for assumed scattering in r²SCAN, PBEsol, LAK, HSE06 and r²SCAN with spin–orbit coupling, at 295 K, and any bands' parts of them, come instead from further runs, in which our own code summed the weak-field limit of Chambers's formula over the sheets' triangles, with no orbits. Those sheets were cut at the usual accuracy, though in r²SCAN and LAK without the program's optional refinement.", "definitions": "The Hall tensor R is that of E = (R B) × J, and is negative for electrons. Its mean is a third of its trace. The Hall density is 1/|eR|, from that mean, and counts the carriers only for a single round pocket. ρλ is the resistivity times an equal path, and its mean is that of the mean conductivity. The Hall mobility is the size of the mean R over the mean resistivity, so in an anisotropic metal it mixes directions. It's left out where the anisotropy is extreme, or puts it above the mobility for every choice of axes. The ballistic conductance is per area of the named plane. x lies along a, y in the plane of a and b, and z at right angles to both.", "tests": "Our tests, as shares of a Hall tensor's largest component (or of 0.5e-10 m³/C, if that is more), for assumed scattering: in the main method, finer meshes and sheets moved about 4,000 metals' tensors at 0 K by a median 0.3%, about one in 100 by over 10%, and the worst by 56%. Our own sum over the triangles stands in for the orbits where the usual sheets failed, where ρλ differs over tenfold between directions, or where the tensors at 0 and 295 K lie very far apart. In PBEsol, VASP with BoltzTraP2 repeated 131 cells of up to 8 atoms within a median 2.5% for equal paths and 5% for equal times, though a tenth were over about 20% off, and the worst 73%. The finer settings moved the mean transverse magnetoresistance at 100 T nm by a median 0.3% of itself and up to 20%, where it's over 0.001%. HSE06's k-mesh is twice as coarse as the others', and neither it nor the phonons' meshes were tested.", "lab_check": "Our Hall coefficients missed their lab check, which was fixed beforehand for equal paths. In 15 nonmagnetic compounds at room temperature, two of them silicides and none an aluminide, the main method's differed from the measured ones by a median 59%, with one sign wrong, and 5 of 14 elements' signs were wrong too. For equal times the compounds' differed by 57%, with no sign wrong. With the phonons' own scattering they differed by 39%, with no sign wrong, in the 14 that gave a value. Most of the measurements are of films or were read off figures, and three doubtful ones were left out. Other studies of three of our worst misses, which we looked for only afterwards, differ from those used by up to tenfold and lie nearer to ours, so these figures may overstate our errors up to twofold.", "doubts": ["Some of these results are doubtful; see the notes after them."], "with_the_phonons'_scattering": "Its phonons weren't calculated, so its stability is unchecked too.", "Hall_coefficient_at_295_K_for_assumed_scattering_1e-10_m3_C": {"r²SCAN": {"equal_mean_free_paths": {"field along a": -2.61, "field along c": 3.65, "mean": -0.52}, "equal_relaxation_times": {"field along a": -1.0, "field along c": 2.83, "mean": 0.276}}, "PBEsol": {"equal_mean_free_paths": {"field along a": -2.52, "field along c": 2.97, "mean": -0.689}, "equal_relaxation_times": {"field along a": -1.11, "field along c": 2.27, "mean": 0.017}}, "LAK": {"equal_mean_free_paths": {"field along a": -2.47, "field along c": 3.49, "mean": -0.486}, "equal_relaxation_times": {"field along a": -1.1, "field along c": 2.96, "mean": 0.256}}, "HSE06": {"equal_mean_free_paths": {"field along a": -2.35, "field along c": 3.02, "mean": -0.559}, "equal_relaxation_times": {"field along a": -1.12, "field along c": 2.35, "mean": 0.035}}, "r²SCAN with spin–orbit coupling": {"equal_mean_free_paths": {"field along a": -2.2, "field along c": 3.86, "mean": -0.179}, "equal_relaxation_times": {"field along a": -2.12, "field along c": 0.917, "mean": -1.1}}}, "its_mean_for_equal_paths": {"sign": "All 5 methods with a value have it negative, though they share that assumption.", "range_across_methods_1e-10_m3_C": 0.51, "as_percent_of_their_mean_size": 100.0, "equal_times_give_the_opposite_sign_in": ["r²SCAN", "LAK"]}, "from_that_mean": {"PBEsol": {"sign": "as of electrons", "Hall_density_1e22_per_cm3": 9.06, "Hall_density_per_atom": 1.85, "Hall_mobility_for_each_nm_of_path_cm2_V_s": 0.395}, "HSE06": {"sign": "as of electrons", "Hall_density_1e22_per_cm3": 11.2, "Hall_density_per_atom": 2.29, "Hall_mobility_for_each_nm_of_path_cm2_V_s": 0.322}}, "by_band_in_r²SCAN_for_equal_paths": {"about": "The bands near the Fermi level, upwards in energy, but for those with next to no part. Two that a screw axis sticks together on a face of the zone count as one.", "bands": [{"percent_of_the_conductivity": 5.2, "part_of_the_mean_Hall_coefficient_1e-10_m3_C": 2.58}, {"percent_of_the_conductivity": 51.7, "part_of_the_mean_Hall_coefficient_1e-10_m3_C": 4.73}, {"percent_of_the_conductivity": 37.8, "part_of_the_mean_Hall_coefficient_1e-10_m3_C": -5.91}, {"percent_of_the_conductivity": 5.3, "part_of_the_mean_Hall_coefficient_1e-10_m3_C": -1.9}, {"percent_of_the_conductivity": 0.0, "part_of_the_mean_Hall_coefficient_1e-10_m3_C": -0.013}]}, "magnetoresistance": {"about": "The rise of the resistivity in a field, in % and to no finer than 0.001, for equal paths. It depends only on the field times the path. A mean is over fields and currents along x, y and z. These values have no lab check.", "transverse_mean": {"r²SCAN": {"100 T nm": 7.3, "1000 T nm": 120.0}, "PBEsol": {"100 T nm": 7.4, "1000 T nm": 120.0}, "LAK": {"100 T nm": 6.9, "1000 T nm": 120.0}, "HSE06": {"100 T nm": 7.2, "1000 T nm": 120.0}, "r²SCAN with spin–orbit coupling": {"100 T nm": 5.6, "1000 T nm": 110.0}}, "longitudinal_mean": {"r²SCAN": {"100 T nm": 4.1, "1000 T nm": 53.0}, "PBEsol": {"100 T nm": 4.1, "1000 T nm": 54.0}, "LAK": {"100 T nm": 3.9, "1000 T nm": 51.0}, "HSE06": {"100 T nm": 4.0, "1000 T nm": 53.0}, "r²SCAN with spin–orbit coupling": {"100 T nm": 3.2, "1000 T nm": 49.0}}, "in_r²SCAN_at_100_T_nm": {"field along x": {"current along x": 4.4, "current along y": 7.6, "current along z": 7.7}, "field along y": {"current along x": 7.7, "current along y": 4.2, "current along z": 7.6}, "field along z": {"current along x": 6.7, "current along y": 6.7, "current along z": 3.6}}}, "Fermi_surface": {"r²SCAN": {"rho_lambda_1e-16_ohm_m2": {"along a": 18.4, "along c": 16.9, "mean": 17.9}, "mean_speed_1e5_m_s": 7.15, "ballistic_conductance_1e15_S_m2": {"(0001)": 0.442, "(10-10)": 0.414, "(11-20)": 0.411, "(10-11)": 0.418}}, "PBEsol": {"rho_lambda_1e-16_ohm_m2": {"along a": 17.9, "along c": 16.6, "mean": 17.5}, "mean_speed_1e5_m_s": 6.91, "ballistic_conductance_1e15_S_m2": {"(0001)": 0.45, "(10-10)": 0.425, "(11-20)": 0.421, "(10-11)": 0.429}}, "LAK": {"rho_lambda_1e-16_ohm_m2": {"along a": 19.0, "along c": 17.6, "mean": 18.5}, "mean_speed_1e5_m_s": 7.15, "ballistic_conductance_1e15_S_m2": {"(0001)": 0.427, "(10-10)": 0.4, "(11-20)": 0.397, "(10-11)": 0.405}}, "HSE06": {"rho_lambda_1e-16_ohm_m2": {"along a": 17.9, "along c": 16.3, "mean": 17.3}, "mean_speed_1e5_m_s": 7.87, "ballistic_conductance_1e15_S_m2": {"(0001)": 0.458, "(10-10)": 0.427, "(11-20)": 0.424, "(10-11)": 0.431}}, "r²SCAN with spin–orbit coupling": {"rho_lambda_1e-16_ohm_m2": {"along a": 19.5, "along c": 20.1, "mean": 19.7}, "mean_speed_1e5_m_s": 6.25, "ballistic_conductance_1e15_S_m2": {"(0001)": 0.382, "(10-10)": 0.385, "(11-20)": 0.379, "(10-11)": 0.386}}}, "at_0_K": {"Hall_coefficient_1e-10_m3_C": {"r²SCAN": {"equal_mean_free_paths": {"field along a": -2.91, "field along c": 3.84, "mean": -0.657}, "equal_relaxation_times": {"field along a": -0.942, "field along c": 3.11, "mean": 0.408}}}, "largest_change_of_a_component_with_finer_meshes_and_sheets_in_r²SCAN": {"equal_mean_free_paths": {"1e-10_m3_C": 0.03, "percent_of_the_largest_component": 0.8}, "equal_relaxation_times": {"1e-10_m3_C": 0.049, "percent_of_the_largest_component": 1.6}}}, "copper_calculated_likewise": {"Hall_coefficient_at_295_K_1e-10_m3_C": {"with_the_phonons'_scattering": {"r²SCAN": -0.399, "PBEsol": -0.389, "RPBE": -0.477}, "equal_mean_free_paths": {"r²SCAN": -0.357, "PBEsol": -0.358, "LAK": -0.35, "HSE06": -0.375}, "equal_relaxation_times": {"r²SCAN": -0.452, "PBEsol": -0.453, "LAK": -0.444, "HSE06": -0.472}}, "transverse_magnetoresistance_at_100_T_nm_percent": {"r²SCAN": 0.027, "PBEsol": 0.027, "LAK": 0.027, "HSE06": 0.028}}, "structure_in_r²SCAN": {"conventional_cell": {"lengths_A": [8.4655, 8.4655, 21.7691], "angles_deg": [90.0, 90.0, 120.0]}, "primitive_vectors_A": [[4.2328, 2.4438, 7.2564], [-4.2328, 2.4438, 7.2564], [0.0, -4.8876, 7.2564]], "fractional_sites": [["Sr", 0.0923, 0.0923, 0.0923], ["Sr", 0.4077, 0.4077, 0.4077], ["Sr", 0.9077, 0.9077, 0.9077], ["Sr", 0.5923, 0.5923, 0.5923], ["Au", 0.3629, 0.7062, 0.9779], ["Au", 0.9779, 0.3629, 0.7062], ["Au", 0.7062, 0.9779, 0.3629], ["Au", 0.5221, 0.7938, 0.1371], ["Au", 0.7938, 0.1371, 0.5221], ["Au", 0.1371, 0.5221, 0.7938], ["Au", 0.6371, 0.2938, 0.0221], ["Au", 0.0221, 0.6371, 0.2938], ["Au", 0.2938, 0.0221, 0.6371], ["Au", 0.4779, 0.2062, 0.8629], ["Au", 0.2062, 0.8629, 0.4779], ["Au", 0.8629, 0.4779, 0.2062], ["Zn", 0.4372, 0.0628, 0.25], ["Zn", 0.25, 0.4372, 0.0628], ["Zn", 0.0628, 0.25, 0.4372], ["Zn", 0.5628, 0.9372, 0.75], ["Zn", 0.75, 0.5628, 0.9372], ["Zn", 0.9372, 0.75, 0.5628]]}, "notes_on_the_results": {"doubts": ["In HSE06 the program warned of a possible lower state, with a gap or unpaired spins, though true metals can get that warning too. None was searched for.", "The mean Hall coefficient's sign depends on the scattering: r²SCAN's for equal paths is the opposite of that for equal times, and so may be wrong.", "In r²SCAN its bands' parts of the mean Hall coefficient for equal paths nearly cancel, so unequal scattering could change even its sign."]}, "run_times": ["r²SCAN relaxation of the crystal, with a search for lower electronic states, in our DFT code (22 atoms): 423 s on 32 vCPUs (Intel Xeon).", "r²SCAN Fermi sheets at 295 K, with their orbits in a magnetic field, in our DFT code, in which at least one calculation stopped for want of memory, 2 runs: 261 to 685 s each on 16 vCPUs (AMD EPYC, AMD EPYC 9755).", "r²SCAN Fermi sheets at 295 K, with their orbits in a magnetic field, in our DFT code (22 atoms): 1,234 s on 32 vCPUs (Intel Xeon).", "r²SCAN Fermi sheets at 0 K, with their orbits in a magnetic field, in our DFT code, 2 runs (22 atoms): 212 to 645 s each on 16 vCPUs (AMD EPYC, AMD EPYC 9755).", "PBEsol Fermi sheets at 295 K, with their orbits in a magnetic field, in our DFT code, in which at least one calculation stopped for want of memory, 2 runs: 444 to 616 s each on 16 vCPUs (Intel Xeon).", "PBEsol Fermi sheets at 295 K, with their orbits in a magnetic field, in our DFT code (22 atoms): 404 s on 32 vCPUs (Intel Xeon).", "LAK Fermi sheets at 295 K, with their orbits in a magnetic field, in our DFT code, in which at least one calculation stopped for want of memory, 2 runs: 302 to 408 s each on 16 vCPUs (AMD EPYC).", "LAK Fermi sheets at 295 K, with their orbits in a magnetic field, in our DFT code (22 atoms): 933 s on 32 vCPUs (Intel Xeon).", "HSE06 Fermi sheets at 295 K, with their orbits in a magnetic field, in our DFT code, in which at least one calculation stopped for want of memory, 2 runs: 874 to 1,159 s each on 16 vCPUs (AMD EPYC 9755, Intel Xeon).", "HSE06 Fermi sheets at 295 K, with their orbits in a magnetic field, in our DFT code (22 atoms): 279 s on 32 vCPUs (Intel Xeon).", "r²SCAN with spin–orbit coupling Fermi sheets at 295 K, with their orbits in a magnetic field, in our DFT code, in which at least one calculation stopped for want of memory, 2 runs: 460 to 2,736 s each on 16 vCPUs (AMD EPYC, Intel Xeon).", "r²SCAN with spin–orbit coupling Fermi sheets at 295 K, with their orbits in a magnetic field, in our DFT code (22 atoms): 411 s on 32 vCPUs (Intel Xeon).", "r²SCAN Fermi sheets at 295 K, for the sum over their triangles, in our DFT code, in which at least one calculation stopped for want of memory: 345 s on 16 vCPUs (Intel Xeon).", "r²SCAN Fermi sheets at 295 K, for the sum over their triangles, in our DFT code (22 atoms): 299 s on 32 vCPUs (Intel Xeon).", "PBEsol Fermi sheets at 295 K, for the sum over their triangles, in our DFT code, in which at least one calculation stopped for want of memory, 2 runs: 169 to 433 s each on 16 vCPUs (AMD EPYC, Intel Xeon).", "PBEsol Fermi sheets at 295 K, for the sum over their triangles, in our DFT code, in which at least one calculation stopped for want of memory, 2 runs: 151 to 158 s each on 32 vCPUs (AMD EPYC, Intel Xeon).", "PBEsol Fermi sheets at 295 K, for the sum over their triangles, in our DFT code, 2 runs (22 atoms): 120 to 2,140 s each on 32 vCPUs (AMD EPYC).", "LAK Fermi sheets at 295 K, for the sum over their triangles, in our DFT code, in which at least one calculation stopped for want of memory: 304 s on 16 vCPUs (AMD EPYC).", "LAK Fermi sheets at 295 K, for the sum over their triangles, in our DFT code, in which at least one calculation stopped for want of memory: 329 s on 32 vCPUs (Intel Xeon).", "LAK Fermi sheets at 295 K, for the sum over their triangles, in our DFT code (22 atoms): 169 s on 32 vCPUs (AMD EPYC).", "HSE06 Fermi sheets at 295 K, for the sum over their triangles, in our DFT code, in which at least one calculation stopped for want of memory, 2 runs: 315 to 442 s each on 16 vCPUs (Intel Xeon).", "HSE06 Fermi sheets at 295 K, for the sum over their triangles, in our DFT code, 2 runs (22 atoms): 516 to 2,903 s each on 32 vCPUs (AMD EPYC, Intel Xeon).", "r²SCAN with spin–orbit coupling Fermi sheets at 295 K, for the sum over their triangles, in our DFT code, in which at least one calculation stopped for want of memory, 2 runs: 646 to 763 s each on 16 vCPUs (AMD EPYC, Intel Xeon).", "r²SCAN with spin–orbit coupling Fermi sheets at 295 K, for the sum over their triangles, in our DFT code, in which at least one calculation stopped for want of memory, 2 runs: 225 to 457 s each on 32 vCPUs (AMD EPYC, Intel Xeon).", "r²SCAN with spin–orbit coupling Fermi sheets at 295 K, for the sum over their triangles, in our DFT code, 2 runs (22 atoms): 281 to 9,863 s each on 32 vCPUs (AMD EPYC, Intel Xeon)."]}